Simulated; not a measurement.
{"formula": "Ba2H2BrCl", "space_group": "P4mm", "property": "band gap", "method": {"name": "HSE06, without phonons or spin–orbit coupling, but for the values that name the coupling", "program": "dft"}, "structure": {"cell": {"a": 4.477, "c": 7.334}, "sites": [["Ba", "1a", 0, 0, 0], ["Ba", "1b", 0.5, 0.5, 0.4], ["H", "2c", 0.5, 0, 0.2009], ["Br", "1a", 0, 0, 0.5479], ["Cl", "1b", 0.5, 0.5, 0.8599]], "relaxed_in": "r²SCAN", "starting_structure": "a calculated one from the Open Quantum Materials Database"}, "values": {"band_gap_eV": 4.36, "gap_type": "direct", "valence_top_at": "Z", "conduction_bottom_at": "Z", "least_direct_gap_eV": 4.36, "band_gap_with_spin_orbit_eV": 4.35}, "ground_state": {"method": "r²SCAN", "program": "dft", "energy_above_hull_meV_per_atom": 6, "band_gap_eV": 3.69, "magnetic_order": "none"}, "notes_on_the_results": {"notes": ["The gap with spin–orbit coupling is HSE06's, less the 0.01 eV that the coupling takes from the gap in r²SCAN on this structure."], "on_the_method": {"known_error": "In our tests on ten ionic halides to which it gave 4 to 6 eV, HSE06 was 1.1 to 2.6 eV narrower than the measured band gap."}}, "run_times": {"this_property": ["HSE06 single point with band energies (6 atoms, 75 k-points, bands at 5 k-points): 9 s on 16 vCPUs (AMD EPYC).", "r²SCAN+SOC single point with band energies (6 atoms, 75 k-points, with a search for the band edges over many further k-points): 11 s on 16 vCPUs (AMD EPYC).", "Together these used 5.3 vCPU-minutes.", "Of these, the runs added for a study of the band edges with spin–orbit coupling (methods run: r²SCAN+SOC) used 2.9 vCPU-minutes.", "A calculation may also rest on runs that weren't added for it."]}}